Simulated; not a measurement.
{"formula": "Ti2TaO6", "space_group": "P4_2nm", "property": "relaxed structure and formation energy", "method": {"name": "r²SCAN+U (U = 1.4 eV on Ti)", "program": "dft", "known_error": "On oxides and halides with a U in our tests, it missed measured formation enthalpies by 0.03 eV per atom and volumes by 1% on average. Its competing phases and elements may have used any of our builds. Put on one zero, their energies agreed within 0.13 meV per atom in nine of ten, but about one magnetic run in fifty ended in another state."}, "notes": ["A learned potential took the relaxation's first steps, and DFT finished it. No distortion of lower symmetry was looked for, except any that an order of spins or orbitals brings, so the crystal may be unstable against one.", "The values with spin–orbit coupling rest on a further run, with no atom moved and the spins started along c. All the others leave it out.", "The hull is built from a list of measured and predicted phases of these elements, in the same method. Most of those were relaxed by a learned potential and then loosely by DFT, which in a few left the potential's cell as it was.", "The energies of the metals with a U, and of O₂, F₂ and Cl₂, each have a shift that is fitted to measured formation enthalpies.", "A label such as Ti1 counts that element's sites, in the structure's order.", "The formation energy is relative to Ti's fitted energy, bcc Ta and O₂'s fitted energy.", "Its gap is called direct or indirect in the zone of the magnetic cell, which is twice as large as the crystal's primitive cell and folds its bands.", "In our tests on six oxides and oxyhalides of Ti or V with one d electron, the gap in r²SCAN with a U was 0.1 to 0.7 eV too narrow in three, but about 0.8 too wide in the three whose measured gaps are only 0.1 to 0.2 eV.", "r²SCAN+U can choose the wrong magnetic order, or give one to a crystal that really has none.", "A U can give moments to a compound with one d electron that really has none, as it does the metal SrVO₃, and VO₂, whose ions really pair.", "With a U, an order of the d orbitals can distort a crystal far more than it really does."], "caution": "Some of these results are doubtful; see the notes after them.", "values": {"formation_energy_eV_per_atom": -3.258, "energy_above_hull_meV_per_atom": 1, "band_gap_eV": 0.9, "gap_is_direct": false, "least_direct_gap_eV": 0.97, "density_g_per_cm3": 6.21, "volume_Å3_per_atom": 11.07, "magnetic_order": "antiferromagnetic", "kind_of_order_is_decided_in_this_method": true, "net_moment_μB_per_formula_unit": 0.0, "formation_energy_with_spin_orbit_eV_per_atom": -3.257, "band_gap_with_spin_orbit_eV": 0.88, "dimensions_of_bonding": 3, "is_polar": true, "nearest_neighbours_Å": {"Ti–O": 1.93, "Ta–O": 1.96}, "neighbours": {"Ti1": "6 O (2 at 1.93, 2 at 1.97 and 2 at 2.01 Å) [TiO₆ octahedron, angles 79 to 97°]", "Ti2": "6 O (2 at 2.03, 2 at 2.06 and 2 at 2.07 Å) [TiO₆ octahedron, angles 80 to 100°]", "Ta": "6 O (2 at 1.96, 2 at 1.99 and 2 at 2.00 Å) [TaO₆ octahedron, angles 80 to 97°]", "O1": "1 Ta at 2.00 Å and 2 Ti at 2.01 and 2.03 Å", "O2": "2 Ti at 1.93 and 2.06 Å and 1 Ta at 1.99 Å", "O3": "1 Ta at 1.96 Å and 2 Ti at 1.97 and 2.07 Å"}, "shortest_distances_of_other_pairs_Å": {"Ti–Ti": 2.99, "Ti–Ta": 3.01}, "lowest_mixture_of_other_formulas": [{"formula": "TiTaO4", "space_group": "I4_1md", "share_of_atoms": 0.667, "formation_energy_eV_per_atom": -3.238, "structure_is_from": "the Materials Project"}, {"formula": "TiO2", "space_group": "I4_1/amd", "share_of_atoms": 0.333, "formation_energy_eV_per_atom": -3.301, "structure_is_from": "the Materials Project"}], "energy_above_that_mixture_meV_per_atom": 1}, "structure": {"cell": {"a": 4.681, "c": 9.089}, "sites": [["Ti", "2a", 0, 0, 0], ["Ti", "2a", 0, 0, 0.329], ["Ta", "2a", 0, 0, 0.6606], ["O", "4c", 0.194, 0.194, 0.8296], ["O", "4c", 0.1996, 0.1996, 0.1551], ["O", "4c", 0.2028, 0.2028, 0.5028]], "relaxed_in": "r²SCAN+U (U = 1.4 eV on Ti)", "before_relaxation": {"source": "a guess, made by putting other elements into another crystal's structure, and relaxing or resizing it with learned potentials", "space_group": "P4_2/mnm", "cell": {"a": 4.681, "c": 8.938}, "sites": [["Ti", "4e", 0, 0, 0.3353], ["Ta", "2a", 0, 0, 0], ["O", "4f", 0.3021, 0.3021, 0], ["O", "8j", 0.3012, 0.3012, 0.3337]]}}, "notes_on_the_results": {"notes": ["The crystal's relaxation began in space group P4_2/mnm with 18 atoms in the primitive cell, and didn't keep that symmetry.", "The TiO₂ in the mixture lies 8 meV per atom below its usual form, which is in space group P4_2/mnm (COD 9001681).", "Another structure of this formula, one built by analogy with a form of TaV₂O₆, in space group P4_2/mnm, lies 10 meV per atom above the crystal.", "The pattern of the opposed spins is in doubt, since the order that was lowest in rougher runs seems to lack a change of structure by which the ground state gained.", "Occupations of the d shells' natural orbitals, out of 1 for each spin, with U = 1.4 eV on Ti: Ti2, majority 0.90, 0.24, 0.21, 0.11 × 2 and minority 0.22, 0.21, 0.10, 0.09, 0.06; Ti1, majority 0.30, 0.29, 0.17, 0.16, 0.15 and minority 0.29 × 2, 0.16, 0.15, 0.13.", "The electrons with a U may settle in several states, and this is the lowest that a search found in this cell. The orbitals with a U have less symmetry than the starting structure, and the atoms were free to follow."]}, "run_times": {"relaxation_and_ground_state": ["The learned potential PET-MAD, first guess at the structure, which DFT may not use (18 atoms): 15 s on 4 vCPUs (AMD EPYC).", "r²SCAN+U single point, 26 runs (18 atoms): from 8 s (100 k-points, light settings) to 36 s (100 k-points, spin-polarised, light settings) on 4 vCPUs, summing to 7.9 min.", "r²SCAN+U single point, 40 runs (spin-polarised): from 8 s (18 atoms, 256 k-points) to 2.5 min (36 atoms, 108 k-points) on 16 vCPUs, summing to 24 min.", "r²SCAN+U search for the lowest filling of the orbitals, 4 runs (18 atoms, spin-polarised, light settings): from 12 s (16 k-points) to 4.4 min (18 k-points) on 4 vCPUs, summing to 7.5 min.", "r²SCAN+U search for the lowest filling of the orbitals (36 atoms, 12 k-points, spin-polarised, light settings): 19 s on 16 vCPUs (Intel Xeon).", "r²SCAN+U relaxation, 10 runs (spin-polarised): from 15 s (18 atoms, 100 k-points, 7 steps) to 5.3 min (36 atoms, 54 k-points, 6 steps) on 16 vCPUs, summing to 18 min.", "r²SCAN+U single point (36 atoms, 64 k-points, spin-polarised, light settings): 35 s on 16 vCPUs (AMD EPYC).", "r²SCAN+U single point with band energies, 7 runs (36 atoms, spin-polarised): from 47 s (32 k-points, bands at 13 k-points) to 4.2 min (108 k-points, bands at 88 k-points) on 16 vCPUs (Intel Xeon), summing to 17 min.", "r²SCAN+U+SOC single point with band energies (36 atoms, 32 k-points, bands at 13 k-points): 12 min on 16 vCPUs (Intel Xeon).", "Together these used 20 vCPU-hours."]}}